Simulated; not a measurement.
{"formula": "NaZnAlF6", "space_group": "P-31c", "property": "effective masses", "method": {"name": "r²SCAN without spin–orbit coupling or phonons, as the bare bands' conductivity masses, averaged over each edge's carriers at 300 K", "program": "The DFT code and BoltzTraP2 26.3.1", "known_error": "We have no test on bands as narrow as its holes', whose masses depend strongly on the functional, and whose real carriers often hop as small polarons, while in our tests the electrons' masses of 12 semiconductors were 8% off HSE06's."}, "notes": ["A carrier's mass is the harmonic mean over directions.", "The distance to the next band is the least at one k-point, among the states within 0.1 eV of the edge.", "Values are capped at 50 mₑ. A heavier mass is only rough, and the interpolation's noise can make it far too light.", "The remaining notes are on the crystal's structure and ground state.", "The gap of a halide in r²SCAN is typically 25 to 35% too narrow, by our tests."], "structure": {"cell": {"a": 5.107, "c": 9.558}, "sites": [["Na", "2b", 0, 0, 0], ["Zn", "2c", "1/3", "2/3", 0.25], ["Al", "2d", "2/3", "1/3", 0.25], ["F", "12i", 0.0319, 0.3811, 0.6434]], "relaxed_in": "r²SCAN", "starting_structure": "a calculated one from the Alexandria database"}, "values": {"electron_mass_mₑ": 0.6, "electron_masses_by_direction_mₑ": {"in the ab plane": 0.57, "along c": 0.67}, "electron_density_of_states_mass_mₑ": 0.59, "effective_density_of_conduction_states_at_300_K_per_cm3": 1.1e+19, "conduction_bottom_at": "Γ", "distance_to_the_next_conduction_band_eV": 1.09, "hole_mass_mₑ": 21, "hole_masses_by_direction_mₑ": {"in the ab plane": 14, "along c": "over 50"}, "hole_density_of_states_mass_mₑ": 32, "effective_density_of_valence_states_at_300_K_per_cm3": 4.6e+21, "valence_top_at": "Γ", "distance_to_the_next_valence_band_eV": 0.0}, "ground_state": {"method": "r²SCAN", "program": "dft", "energy_above_hull_meV_per_atom": 5, "magnetic_order": "none"}, "notes_on_the_results": {"notes": ["Holes, whose edge lies at Γ: 14.4 mₑ in the ab plane and 160 along c, with a harmonic mean of 20.6. Their density-of-states mass, with all bands and valleys, is 32.3 mₑ. Two bands meet at the edge, to within 5 meV."]}, "run_times": {"this_property": ["r²SCAN single point with band energies, 4 runs (18 atoms, 48 k-points): from 4 s (bands at 1 k-point) to 8 s (bands at 49 k-points) on 4 vCPUs (AMD EPYC), summing to 25 s.", "r²SCAN single point with band energies, 2 runs (18 atoms, 48 k-points, bands at 320 k-points): 12 to 14 s each on 16 vCPUs (AMD EPYC).", "BoltzTraP2, band interpolation and Boltzmann transport (18 atoms, 5 bands, 101 irreducible k-points): 9 s on 4 vCPUs (AMD EPYC).", "Together these used 9.2 vCPU-minutes."]}}